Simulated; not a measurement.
{"series": "SiCl* → Cl* + Si* on NiSi₂(111)", "what_changes": "the layer that covers the face", "about": "These values are gathered from the members' own records, and the series may have further members that aren't given here. A pair of members is compared in the methods that have both. The methods disagree on it if two put it in opposite orders, each by more than any stated margin, and it's otherwise too close to tell if one is within that margin. Signs are counted likewise. A percentage is null where the mean size is within the margin. Agreement between methods doesn't show that they're right.", "quantities": [{"quantity": "the top above the reactants, in eV", "methods_and_checks": ["Plane-wave PAW DFT. rev-vdW-DF2 made the structures and vibrations, from starts that learned potentials proposed, and r²SCAN+rVV10, optB88-vdW and RPBE are single points on those structures. optB88-vdW is close kin to rev-vdW-DF2, so their agreement shows little. RPBE has no dispersion, so it binds large fragments too weakly, to the slab and to each other. A star marks what is adsorbed. Energies are electronic, with no zero-point energy unless they say so. PET-MAD ran with D3 dispersion. A covered cell keeps its whole layer, and no barrier to getting through that is counted. Against 15 barriers of small molecules on Ru, Rh, Ir and NiAl, derived from measurements (three are those of functionals that match molecular beams, one of them RPBE), the mean absolute error was 0.41 eV (46% of the mean size) in rev-vdW-DF2, 0.50 (55%) in r²SCAN+rVV10, 0.35 (39%) in optB88-vdW and 0.16 (18%) in RPBE. On average rev-vdW-DF2 put the 7 from the gas 0.56 eV (77%) too low, the 5 splittings on the surface 0.29 eV (31%) too low and the 3 recombinations 0.28 eV (22%) too high. In rev-vdW-DF2, 29 differences between them of over 0.2 eV (0.87 on average) were 58% off, and 86% had the right sign. So rev-vdW-DF2 missed our pass mark (0.2 eV and 25%, with differences under 50% off and 85% right in sign). RPBE met it. Trends between faces are barely tested. No measured case had a halogen, a precursor or a large ligand, or was on Mo or a silicide. That check is of clean faces. Among spectators only two values were checked, water's binding among O on Ru and CO's barrier to burning among O on Rh (with 0.44 of a layer, against the measured 0.5), and the mean absolute error was 0.18 eV (20% of the mean size) in rev-vdW-DF2, 0.33 (37%) in r²SCAN+rVV10, 0.18 (21%) in optB88-vdW and 0.27 (30%) in RPBE. These are too few for a pass."], "members": [{"member": "none", "rev-vdW-DF2": 0.34, "r²SCAN+rVV10": 0.38, "optB88-vdW": 0.35, "RPBE": 0.43}, {"member": "Si*, 18 in the cell, or 15.6 a nm²", "note": "Its own record lists doubts.", "rev-vdW-DF2": 0.88, "r²SCAN+rVV10": 0.96, "optB88-vdW": 1.12, "RPBE": 1.02}], "agreement": {"margin": 0.05, "all methods but RPBE": {"on_each_member's_sign": {"agree": 2, "disagree": 0}, "on_each_pair's_order": {"agree": 1, "disagree": 0}}, "all methods": {"on_each_member's_sign": {"agree": 2, "disagree": 0}, "on_each_pair's_order": {"agree": 1, "disagree": 0}}, "r²SCAN+rVV10 against rev-vdW-DF2": {"on_each_member's_sign": {"agree": 2, "disagree": 0}, "on_each_pair's_order": {"agree": 1, "disagree": 0}, "mean_difference": 0.06, "mean_absolute_difference_as_percent_of_the_mean_size": 9.8, "mean_absolute_difference_in_changes_between_members_as_percent_of_their_mean_size": 7.4}, "optB88-vdW against rev-vdW-DF2": {"on_each_member's_sign": {"agree": 2, "disagree": 0}, "on_each_pair's_order": {"agree": 1, "disagree": 0}, "mean_difference": 0.125, "mean_absolute_difference_as_percent_of_the_mean_size": 20.5, "mean_absolute_difference_in_changes_between_members_as_percent_of_their_mean_size": 42.6}, "RPBE against rev-vdW-DF2": {"on_each_member's_sign": {"agree": 2, "disagree": 0}, "on_each_pair's_order": {"agree": 1, "disagree": 0}, "mean_difference": 0.115, "mean_absolute_difference_as_percent_of_the_mean_size": 18.9, "mean_absolute_difference_in_changes_between_members_as_percent_of_their_mean_size": 9.3}}}]}